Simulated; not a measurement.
{"formula": "C19H13BrO3S", "space_group": "P-1", "property": "relaxed structure and formation energy", "method": {"name": "r²SCAN+rVV10", "program": "dft", "known_error": "On molecular and organic crystals with hydrogen in our tests, none with a Hubbard U, it put 14 formation energies 0.1 eV per atom below their measured enthalpies, and made volumes 5% too small, on average. Its competing phases and elements may have used any of our builds. Put on one zero, their energies agreed within 0.13 meV per atom in nine of ten, but about one magnetic run in fifty ended in another state."}, "notes": ["The hull is built from a list of measured and predicted phases of these elements, in the same method. Most of those were relaxed by a learned potential and then loosely by DFT, which in a few left the potential's cell as it was.", "The formation energy leaves out zero-point energy, which matters with so much hydrogen.", "The cohesive energy is relative to free atoms, and not to free molecules.", "An organic compound can lie far above the hull and still keep, since its bonds change only over high barriers.", "The groups are judged by their atoms' distances, and leave out bonds to metals.", "A label such as C1 counts that element's sites, in the structure's order.", "The formation energy is relative to graphite, H₂ molecules, O₂ molecules, orthorhombic S₈ and solid Br₂.", "Our list of phases has no other structure of this formula, so none was compared.", "In a crystal of molecules, the gap in r²SCAN+rVV10 was typically 35 to 45% narrower than by G₀W₀ in our tests."], "values": {"formation_energy_eV_per_atom": -0.106, "energy_above_hull_meV_per_atom": 237, "cohesive_energy_eV_per_atom": 5.24, "band_gap_eV": 2.89, "gap_is_direct": false, "least_direct_gap_eV": 2.94, "density_g_per_cm3": 1.76, "volume_Å3_per_atom": 10.25, "magnetic_order": "none", "covalent_groups_of_non_metals_per_formula_unit": {"C19H13BrO3S": 1}, "dimensions_of_bonding": 0, "is_polar": false, "nearest_neighbours_Å": {"C–H": 1.08, "C–O": 1.36, "C–C": 1.37, "O–S": 1.44, "C–Br": 1.91}, "neighbours": {"C1, C2, C4, C6, C7, C8, C9, C10, C13 and C16": "1 H at 1.08 Å and 2 C at 1.37 to 1.42 Å (C–C–C 116 to 121°)", "C3 and C15": "2 C at 1.38 to 1.45 Å (107 to 121° apart) and 1 S at 1.75 to 1.77 Å", "C5": "2 C at 1.37 and 1.40 Å (122° apart) and 1 Br at 1.91 Å", "C11, C12 and C14": "3 C at 1.39 to 1.45 Å", "C17 and C18": "1 O at 1.36 Å and 2 C at 1.38 to 1.47 Å", "C19": "3 H (1 at 1.08, 1 at 1.09 and 1 at 1.10 Å) and 1 C at 1.47 Å", "H1, H2, H3, H4, H5, H6, H7, H8, H9, H10, H11, H12 and H13": "1 C at 1.08 to 1.10 Å", "O1 and O2": "1 S at 1.44 to 1.45 Å", "O3": "2 C at 1.36 Å (108° apart)", "S": "2 O at 1.44 and 1.45 Å (118° apart) and 2 C at 1.75 and 1.77 Å", "Br": "1 C at 1.91 Å"}, "lowest_mixture_of_other_formulas": [{"formula": "C", "share_of_atoms": 0.473}, {"formula": "(H3O)Br·2H2O", "space_group": "Cc", "share_of_atoms": 0.297, "formation_energy_eV_per_atom": -0.978, "structure_is_from": "the Materials Project"}, {"formula": "CH4", "space_group": "I-43m", "share_of_atoms": 0.203, "formation_energy_eV_per_atom": -0.258, "structure_is_from": "the Materials Project"}, {"formula": "S", "share_of_atoms": 0.027}], "energy_above_that_mixture_meV_per_atom": 237}, "structure": {"cell": {"a": 7.837, "b": 7.852, "c": 12.946, "alpha": 107.21, "beta": 93.37, "gamma": 92.21}, "sites": [["C", "2i", 0.0043, 0.2269, 0.0968], ["C", "2i", 0.0361, 0.5503, 0.1474], ["C", "2i", 0.1038, 0.3859, 0.1386], ["C", "2i", 0.1342, 0.4453, 0.8879], ["C", "2i", 0.1366, 0.7962, 0.6019], ["C", "2i", 0.1515, 0.7976, 0.4949], ["C", "2i", 0.1659, 0.7671, 0.9373], ["C", "2i", 0.182, 0.6546, 0.6364], ["C", "2i", 0.2116, 0.6514, 0.4215], ["C", "2i", 0.2345, 0.6034, 0.9308], ["C", "2i", 0.2444, 0.5034, 0.5623], ["C", "2i", 0.258, 0.5001, 0.4516], ["C", "2i", 0.2943, 0.3592, 0.5999], ["C", "2i", 0.3205, 0.343, 0.3807], ["C", "2i", 0.3538, 0.2744, 0.267], ["C", "2i", 0.3572, 0.2105, 0.5317], ["C", "2i", 0.3667, 0.2081, 0.4242], ["C", "2i", 0.4174, 0.1081, 0.2518], ["C", "2i", 0.4837, 0.97, 0.1617], ["H", "2i", 0.0599, 0.1005, 0.0912], ["H", "2i", 0.1181, 0.6714, 0.1777], ["H", "2i", 0.1173, 0.9125, 0.4701], ["H", "2i", 0.1887, 0.319, 0.8842], ["H", "2i", 0.1715, 0.6556, 0.7196], ["H", "2i", 0.2277, 0.6557, 0.34], ["H", "2i", 0.2451, 0.8901, 0.9685], ["H", "2i", 0.2843, 0.3701, 0.6846], ["H", "2i", 0.3665, 0.5997, 0.9591], ["H", "2i", 0.3988, 0.1006, 0.5595], ["H", "2i", 0.3774, 0.0317, 0.8239], ["H", "2i", 0.4574, 0.9956, 0.085], ["H", "2i", 0.43, 0.8381, 0.159], ["O", "2i", 0.3826, 0.2518, 0.0654], ["O", "2i", 0.4027, 0.554, 0.1998], ["O", "2i", 0.4251, 0.068, 0.3469], ["S", "2i", 0.3267, 0.3737, 0.1635], ["Br", "2i", 0.0531, 1.0011, 0.702]], "relaxed_in": "r²SCAN+rVV10", "before_relaxation": {"source": "a measured one from the Crystallography Open Database", "space_group": "P-1", "cell": {"a": 7.858, "b": 8.003, "c": 13.278, "alpha": 107.43, "beta": 93.68, "gamma": 90.42}, "sites": [["C", "2i", 0.0066, 0.2292, 0.1035], ["C", "2i", 0.0417, 0.5444, 0.1475], ["C", "2i", 0.1075, 0.3813, 0.1411], ["C", "2i", 0.1286, 0.4456, 0.8857], ["C", "2i", 0.1432, 0.7931, 0.5982], ["C", "2i", 0.1545, 0.7918, 0.4931], ["C", "2i", 0.1632, 0.7582, 0.928], ["C", "2i", 0.1885, 0.6539, 0.6319], ["C", "2i", 0.2119, 0.6446, 0.4214], ["C", "2i", 0.2296, 0.5965, 0.9236], ["C", "2i", 0.2476, 0.5013, 0.5594], ["C", "2i", 0.2591, 0.495, 0.4507], ["C", "2i", 0.2963, 0.357, 0.5959], ["C", "2i", 0.3191, 0.3362, 0.3813], ["C", "2i", 0.3504, 0.2648, 0.2693], ["C", "2i", 0.3549, 0.2078, 0.5293], ["C", "2i", 0.3634, 0.2034, 0.4235], ["C", "2i", 0.4097, 0.0997, 0.2544], ["C", "2i", 0.4685, 0.9565, 0.1644], ["H", "2i", 0.0533, 0.1183, 0.0995], ["H", "2i", 0.1117, 0.6475, 0.1741], ["H", "2i", 0.123, 0.8911, 0.4717], ["H", "2i", 0.1754, 0.3351, 0.8822], ["H", "2i", 0.1804, 0.6593, 0.7039], ["H", "2i", 0.2201, 0.6435, 0.3501], ["H", "2i", 0.2343, 0.8608, 0.9527], ["H", "2i", 0.2877, 0.3654, 0.6683], ["H", "2i", 0.3454, 0.5892, 0.9469], ["H", "2i", 0.3883, 0.1115, 0.5533], ["H", "2i", 0.4067, 0.0395, 0.8335], ["H", "2i", 0.4215, 0.9715, 0.0975], ["H", "2i", 0.4292, 0.8432, 0.1697], ["O", "2i", 0.3886, 0.2407, 0.0741], ["O", "2i", 0.4034, 0.5362, 0.2042], ["O", "2i", 0.4179, 0.0602, 0.3476], ["S", "2i", 0.3285, 0.3622, 0.1678], ["Br", "2i", 0.0646, 0.9991, 0.6969]]}}, "measured": ["Measured at 173 K: a = 7.858 Å, b = 8.003 Å, c = 13.278 Å, α = 107.43°, β = 93.68° and γ = 90.42° (Choi et al., Acta Crystallographica E, 2008; COD 2218176). The relaxed volume is 4.6% smaller. In the measured cell, the relaxed fractional coordinates put every atom but H within 0.18 Å of its measured place, and every H within 0.42 Å. A measured place of H is often rough, above all where it was found with X-rays, which hardly see H and put it too near the atom that it is bonded to."], "notes_on_the_results": {"notes": ["DFT reaches this structure both by itself and after a learned potential has taken the relaxation's first steps. No distortion of lower symmetry was looked for, except any that an order of spins or orbitals brings, so the crystal may be unstable against one.", "The strongest bonds, judged by their lengths, form separate C₁₉H₁₃O₃SBr groups, and the shortest contact between those is H–H at 2.14 Å. Between atoms other than H it is C–O at 3.16 Å.", "No moments survive from a start with parallel spins.", "The band gap is indirect, from the zone-boundary point k = (0.5, 0, 0) to Γ. The least direct gap lies at a point near k = (0.16, 0, −0.1). Here k is in the reciprocal axes of the conventional cell."]}, "run_times": {"relaxation_and_ground_state": ["The learned potential PET-MAD, first guess at the structure, which DFT may not use (74 atoms): 1.7 min on 4 vCPUs (AMD EPYC).", "r²SCAN+rVV10 single point, 2 runs (74 atoms, 12 k-points, spin-polarised): 18 to 27 s each on 16 vCPUs (Intel Xeon).", "r²SCAN+rVV10 relaxation, 4 runs (74 atoms): from 12 s (12 k-points, 2 steps) to 58 s (12 k-points, 14 steps) on 16 vCPUs (Intel Xeon), summing to 2.2 min.", "r²SCAN+rVV10 single point with band energies, 2 runs (74 atoms, 12 k-points): 30 s (bands at 66 k-points) and 47 s (bands at 80 k-points) on 16 vCPUs (Intel Xeon).", "Together these used 74 vCPU-minutes."]}}